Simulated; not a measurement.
{"formula": "NiIr3", "space_group": "P4/mmm", "property": "magnetic ground state among collinear orders", "method": {"name": "r²SCAN", "program": "dft", "known_error": "On metals of V to Ni other than oxides and halides in our tests, it told rightly whether a magnet has a net moment or is an antiferromagnet in 82 of 96, made strong magnets' net moments 14% too large on average, and gave moments to 13 of 22 that have no magnetic order. Its competing phases and elements may have used any of our builds. Put on one zero, their energies agreed within 0.13 meV per atom in nine of ten, but about one magnetic run in fifty ended in another state."}, "notes": ["The moments are spins alone, and a site's is that within a sphere whose radius is about 0.4 of its atom's shortest bond.", "A label such as Ir1 counts that element's sites, in the structure's order.", "The values with spin–orbit coupling rest on a further run, with no atom moved and the spins started along c. All the others leave it out.", "Moments that are too large can reverse the polarisation's sign, as they do in iron.", "In our tests r²SCAN made most magnetic metals' net moments too large, a few by over half. A weak moment can be several times too large, and even a large one may not be real."], "caution": "Some of these results are doubtful; see the notes after them.", "values": {"magnetic_order": "ferromagnetic", "kind_of_order_is_decided_in_this_method": false, "net_moment_μB_per_formula_unit": 0.38, "magnetisation_T": 0.083, "site_moments_μB": {"Ni": 0.33, "Ir1": -0.06, "Ir2": 0.06}, "spin_polarisation_at_fermi_level_percent": -12, "with_spin_orbit": {"sizes_of_spin_moments_μB": {"Ni": 0.26}, "net_spin_moment_μB_per_formula_unit": 0.31}, "without_it_on_the_same_k_points": {"sizes_of_spin_moments_μB": {"Ni": 0.35}, "net_spin_moment_μB_per_formula_unit": 0.4}, "list_of_orders": [{"order": "parallel spins", "energy_meV_per_magnetic_atom": 0}, {"order": "spins opposed in all of the Ni–Ni pairs at 2.70 Å", "energy_meV_per_magnetic_atom": 11.2}, {"order": "no moments", "energy_meV_per_magnetic_atom": 13.3}]}, "structure": {"cell": {"a": 2.705, "c": 7.282}, "sites": [["Ni", "1a", 0, 0, 0], ["Ir", "1b", 0, 0, 0.5], ["Ir", "2h", 0.5, 0.5, 0.2383]], "relaxed_in": "r²SCAN", "starting_structure": "a calculated one from the Alexandria database"}, "ground_state": {"method": "r²SCAN", "program": "dft", "energy_above_hull_meV_per_atom": 33}, "notes_on_the_results": {"notes": ["By their coarse meshes of k-points, the list's energies can be several meV off.", "The polarisation is averaged over about 0.1 eV, and is negative since it favours the minority spin.", "Another structure of this formula, one from the Materials Project in space group I4/mmm, lies 14 meV per atom below the crystal.", "The magnetic order is undecided, since the lowest states are too close to rank with confidence. One of them has opposed spins and no net moment, and the values are for another. DFT often gives a metal weak moments that the real one lacks, so this one's may not be real.", "This is the lowest state found from eight collinear starts. The list's distances and energies, per Ni, are from rougher runs with fewer k-points, on the structure relaxed from parallel spins. With the full k-points, and relaxed only where that promised a gain, the best other state lies 1.4 meV per Ni higher."]}}